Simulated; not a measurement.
{"step": "B2* → 2 B*", "face": "Ru(10-15)", "about": "Part of a survey of atoms and small clusters of C, B, Si and P, some with N or O, which a precursor or co-reactant might leave in the thermal atomic layer deposition of Ru on itself. The slab was cut from the crystal at rev-vdW-DF2's lattice (a = 2.711, c = 4.276 Å), and is 7.2 Å thick, with its lowest 50% of atoms held. It has narrow (0001) terraces, between steps of both close-packed sorts. In rev-vdW-DF2's tests of this slab with Cl, CO and an adatom, a finer k-mesh than the energies' moved an energy of adsorption by up to 0.01 eV (0.6%), a wider cell (where the site was the same) by 0.01 eV (0.6%), and more held layers by 0.13 eV (7.0%), where the percentages are of those energies' mean size.", "method": "Plane-wave PAW DFT in our DFT code. rev-vdW-DF2 made the structures and vibrations, from starts that learned potentials proposed, and r²SCAN+rVV10, optB88-vdW and RPBE are single points on those structures. optB88-vdW is close kin to rev-vdW-DF2, so their agreement shows little, and RPBE has no dispersion, so it binds large fragments too weakly. A star marks what is adsorbed. Each fragment is alone in its cell on a clean face, where a film that grows is crowded and rough. Energies are electronic, with no zero-point energy unless they say so. The slab is Ru80, with its lowest 40 atoms held, in a cell of 1.35 nm² by 22.5 Å, with a dipole correction. Its k-mesh is 2×2 shifted for structures and 3×3 for energies, which are extrapolated from a Gaussian smearing of 0.2 eV. Each energy had a search for lower electronic states. rev-vdW-DF2's also tested for a magnet, and the other methods have spin only where it found one. Wavenumbers are with the slab held still, so by the reduced mass the stretch of a bond to one of its atoms is too low, by up to about half where that atom is much the lighter. Reactants and products are each at their lowest found, and apart, from runs that aren't among those timed here. Atoms count as bonded within 1.22 times the sum of their covalent radii plus 0.1 Å, and hollows of different stacking aren't told apart.", "search": "The learned potential PET-MAD began 18 scans and 40 guesses with the bonds half made, and refined the lowest, which it also tried at 24 other places. Another learned potential climbed from 32 copies of the lowest tops. DFT tried 2 of the lowest paths, and a lower one may exist. Moves between sites and conformers are taken to be faster than the step. One calculator jumped between all these structures, which is the likely cause of any warning on its trajectory's energy.", "known_errors": ["Against 15 barriers of small molecules on Ru, Rh, Ir and NiAl, derived from measurements (three are those of functionals that match molecular beams, one of them RPBE), the mean absolute error was 0.41 eV (46% of the mean size) in rev-vdW-DF2, 0.50 (55%) in r²SCAN+rVV10, 0.35 (39%) in optB88-vdW and 0.16 (18%) in RPBE. On average rev-vdW-DF2 put the 7 from the gas 0.56 eV (77%) too low, the 5 splittings on the surface 0.29 eV (31%) too low and the 3 recombinations 0.28 eV (22%) too high. In rev-vdW-DF2, 29 differences between them of over 0.2 eV (0.87 on average) were 58% off, and 86% had the right sign. So rev-vdW-DF2 missed our pass mark (0.2 eV and 25%, with differences under 50% off and 85% right in sign). RPBE met it. Trends between faces are barely tested. No measured case had a halogen, a precursor or a large ligand, or was on Mo or a silicide.", "No measured case had B, Si, P, a bare cluster or a C–C scission, and the error in an energy of formation grows with each atom.", "A random 162 steps were searched again on PET-MAD alone, about three times as hard and from another seed. In rev-vdW-DF2 its top was over 0.1 eV lower (about 14% of a typical barrier) in 24, and that much higher in 11. Only 10 of the lower ones were converged saddles that lead to the products, and those were at most 0.5 eV lower.", "As a test of the program alone, VASP made r²SCAN+rVV10 single points on the same structures for 1099 steps of smaller fragments without spin. Its barriers differed from our DFT code's by a mean 0.004 eV (0.6% of their mean size), and by at most 0.03."], "outcome": "The top is a saddle that was converged on DFT's forces, with a negative curvature along its mode. DFT relaxations from its two sides gave the structures before and after it. Those could stop at 0.05 eV/Å, so either may be a shelf and no true minimum.", "top_above_the_reactants_eV": {"rev-vdW-DF2": 0.49, "r²SCAN+rVV10": 0.63, "optB88-vdW": 0.48, "RPBE": 0.34, "range": "0.29 eV, 60% of their mean size (0.15 eV without RPBE)"}, "reaction_energy_eV": {"rev-vdW-DF2": -0.84, "r²SCAN+rVV10": -0.92, "optB88-vdW": -0.78, "RPBE": -0.88, "range": "0.14 eV, 16% of their mean size (0.14 eV without RPBE)", "signs": "agree"}, "rates": {"about": "By transition-state theory, at kT/h over the highest in free energy of the top and the two sides, with no tunnelling, diffusion or count of equivalent paths. Where two fragments meet, a constant is per site, and is to be multiplied by both coverages. The adsorbate's atoms vibrate harmonically on a rigid slab, with imaginary modes and those under 50 cm⁻¹ raised to that, which understates the entropy of what is loosely bound.", "°C": [200, 300, 400], "forward": {"rev-vdW-DF2_zero_point_change_to_the_top_eV": -0.06, "rev-vdW-DF2_prefactor_over_the_top_at_300_°C_per_s": "9.4e+12", "log10_rate_constant_per_s": {"rev-vdW-DF2": [8.3, 9.2, 9.8], "r²SCAN+rVV10": [6.8, 7.9, 8.7], "optB88-vdW": [8.4, 9.3, 9.9], "RPBE": [9.9, 10.5, 10.9], "range": [3.1, 2.6, 2.2], "range_without_RPBE": [1.6, 1.4, 1.2]}}, "backward": {"rev-vdW-DF2_zero_point_change_to_the_top_eV": -0.04, "rev-vdW-DF2_prefactor_over_the_top_at_300_°C_per_s": "1.2e+13", "log10_rate_constant_per_s": {"rev-vdW-DF2": [-0.7, 1.7, 3.5], "r²SCAN+rVV10": [-3.0, -0.2, 1.9], "optB88-vdW": [0.1, 2.4, 4.0], "RPBE": [0.4, 2.7, 4.3], "range": [3.4, 2.9, 2.4], "range_without_RPBE": [3.1, 2.6, 2.1]}}}, "in_rev-vdW-DF2": {"apart": {"B2*": "B to 5 Ru; B to 3 Ru", "B*": "B to 4 Ru"}, "along_the_path": {"before": {"eV_against_the_top_on_the_structures_mesh": -0.42, "parting_B1–B2_Å": 1.74, "bonded": "B to 3 Ru; B to 5 Ru"}, "top": {"eV_against_the_top_on_the_structures_mesh": 0.0, "parting_B1–B2_Å": 1.9, "bonded": "B to 3 Ru; B to 5 Ru"}, "after": {"eV_against_the_top_on_the_structures_mesh": -1.16, "parting_B1–B2_Å": 2.86, "bonded": "B to 4 Ru (×2)"}}, "at_the_top": {"bonds_to_the_slab_Å": {"B1–Ru(s)": [2.02, 2.17, 2.46], "B2–Ru(s)": [2.15, 2.17, 2.18, 2.36, 2.6]}, "own_bonds_Å": {"B1–B2": 1.9}, "bader_charge_e": -0.24, "bader_charges_e": {"B1": -0.08, "B2": -0.16}, "work_function_eV": {"clean": 4.87, "with_it": 5.0}, "d_band_centre_of_the_bonded_atoms_when_clean_eV": -1.46, "largest_move_of_a_slab_atom_Å": 0.24, "wavenumbers_cm-1": "219i 264 300 414 506 593", "structure_Å": "B1 0.00 0.00 0.26; B2 0.45 1.84 0.08; Ru(s) 0.25 0.58 -1.66; Ru(s) -1.72 -0.99 -0.61; Ru(s) 2.32 0.74 -0.07; Ru(s) -0.02 3.28 -1.48; Ru(s) -2.04 1.67 -0.66; Ru(s) 2.17 3.44 -0.11"}}, "run_times": ["a search for a fragment's poses with the learned potential PET-MAD (82 atoms): 207 s on 16 vCPUs (Intel Xeon).", "a search for a step's saddles with the learned potential PET-MAD (82 atoms): 427 s on 16 vCPUs (AMD EPYC).", "rev-vdW-DF2 search for a saddle and its ends in our DFT code, with the learned potential PET-MAD choosing the steps, 2 runs (82 atoms): 409 to 664 s each on 16 vCPUs (AMD EPYC).", "rev-vdW-DF2 relaxation of a slab in our DFT code (80 atoms): 45 s on 16 vCPUs (AMD EPYC).", "rev-vdW-DF2 single point on a slab in our DFT code, with a search for lower electronic states, 3 runs (80 to 82 atoms): 29 to 416 s each on 16 vCPUs (AMD EPYC).", "r²SCAN+rVV10 single point on a slab in our DFT code, with a search for lower electronic states, 2 runs (80 to 82 atoms): 156 to 308 s each on 16 vCPUs (AMD EPYC).", "optB88-vdW single point on a slab in our DFT code, with a search for lower electronic states, 2 runs (80 to 82 atoms): 54 to 86 s each on 16 vCPUs (AMD EPYC, Intel Xeon).", "RPBE single point on a slab in our DFT code, with a search for lower electronic states, 2 runs (80 to 82 atoms): 37 to 95 s each on 16 vCPUs (AMD EPYC, Intel Xeon).", "searches for saddles and their ends with a learned potential, and not DFT (82 atoms): 7 s on one shared H100.", "rev-vdW-DF2 force constants of an adsorbate by finite differences in our DFT code (82 atoms): 216 s on 16 vCPUs (AMD EPYC)."]}